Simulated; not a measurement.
{"formula": "PbSe", "space_group": "Fm-3m", "property": "point defect", "of": {"defect": "Se on Pb's site"}, "method": {"name": "DD-RSH-CAM supercell at one k-point, with the atoms held where r²SCAN+rVV10 left them after a search in PBEsol, and corrected for its size", "program": "VASP 6.6.1, with our DFT code for the band gap and the permittivities, our DFT code for the step to the valence-band top, and pydefect 0.10.1 for the correction", "known_error": "This sort of defect wasn't checked systematically, but donors' levels deeper than 0.1 eV were 0.4 eV from measured ones on average, and anion vacancies' 0.2 eV. Any check of this hybrid's levels against measurement, here or in the notes, used r²SCAN's step from the supercell's highest filled level to the valence-band top. None was repeated with the hybrid's own step, which is used here. That step is calculated in our DFT code, and is taken to be the same in VASP."}, "notes": ["Charges from +2 to −2 were calculated, in a supercell of 54 atoms whose images lie 13.0 Å apart. There, at one mean-value k-point, away from Γ, VASP relaxed 19 defect structures with PBEsol, and then, with r²SCAN+rVV10, the best at each charge that the defect held. A relaxation stops, often at its first step in the second functional, once it is predicted to gain under 4 meV more in the first or 8 meV in the second, and that gain is counted. One that runs out of steps may have up to 50 meV left. The size correction (after Kumagai and Oba) uses a static permittivity of over 200.", "Only the nearest neighbours are listed, so longer bonds may be left out.", "The remaining notes are on the crystal's structure and ground state.", "Without spin–orbit coupling, the gap in r²SCAN+rVV10 of a compound of Pb, Bi or Po can be far wider than the real one, as it is in PbTe and Bi₂Te₃.", "With spin–orbit coupling a gap in r²SCAN+rVV10 is usually too narrow, so it needn't be nearer the real one than the gap without."], "caution": "Some of these results are doubtful; see the notes after them.", "structure": {"cell": {"a": 6.14}, "sites": [["Pb", "4a", 0, 0, 0], ["Se", "4b", 0.5, 0.5, 0.5]], "relaxed_in": "r²SCAN+rVV10", "starting_structure": "a calculated one from the Materials Project"}, "values": {"host_band_gap_eV": 0.53, "stable_charges": [2, 0, -2], "further_charges_may_be_stable": true, "transition_levels": [{"charges": "+2/0", "above_valence_band_eV": 0.02, "below_conduction_band_eV": 0.51}, {"charges": "0/-2", "above_valence_band_eV": 0.02, "below_conduction_band_eV": 0.5}]}, "ground_state": {"method": "r²SCAN+rVV10", "program": "our DFT code", "energy_above_hull_meV_per_atom": 0, "magnetic_order": "none"}, "notes_on_the_results": {"notes": ["VASP then ran DD-RSH-CAM on five of the defect's structures and on the perfect cell, with the atoms held. Those are the states that were stable in r²SCAN or might become so, and the hybrid hasn't tested any other charge. The valence-band top is the perfect cell's highest level, moved by DD-RSH-CAM's own step from its k-point to the true top, and the gap of 0.5 eV is DD-RSH-CAM's by our DFT code. Spin–orbit coupling is left out, and may narrow that gap by up to about 1 eV. The step from the perfect cell's highest filled level to the valence-band top is 0.41 eV, by two DD-RSH-CAM runs in our DFT code on r²SCAN+rVV10's structures: the perfect supercell at its one k-point, and the crystal's own cell on a k-mesh. Having only one k-point shifts that level, usually downwards through the exact exchange, and counting the step from it cancels that error. DD-RSH-CAM's share of exact exchange falls from 100% at short range to 6% at long range, which is the inverse of the crystal's electronic permittivity, and is half way between at 0.4 Å.", "As the Fermi level rises through the gap, the defect's charge goes from +2 to 0, then −2. (+2/0) lies 0.02 eV above the valence-band top and 0.51 eV below the conduction-band bottom. It takes more than one electron at once, but there the charge +1 lies 0.04 eV higher, so near that a negative U isn't shown. (0/−2) lies 0.02 eV above the valence-band top and 0.50 eV below the conduction-band bottom. It takes more than one electron at once, but there the charge −1 lies 0.02 eV higher by a hydrogen-like estimate, so near that a negative U isn't shown.", "Counting from the valence-band top, the study from r²SCAN+rVV10's energies, in HSE06's gap of 0.7 eV, has (0/−2) at 0.12 eV. That puts (0/−2) 0.61 eV below HSE06's conduction-band bottom.", "At a charge of +2, it has 3 Se at 2.41 to 2.47 Å, where Pb had 6 Se at 3.07 Å (of which 3 Se are now 3.51 to 3.59 Å away), and lies 0.7 Å off the site. At a charge of 0, it has 3 Se at 2.50 to 2.65 Å, where Pb had 6 Se at 3.07 Å (of which 3 Se are now 3.99 to 4.04 Å away), and lies 1.3 Å off the site. At a charge of −2, it has 2 Se at 2.40 to 2.99 Å and 1 Pb at 2.86 Å, where Pb had 6 Se at 3.07 Å (of which 4 Se are now 3.65 to 4.60 Å away), and lies 1.7 Å off the site, and one Se atom has moved 0.7 Å away from the defect's site.", "That near the valence-band top, and at so high a charge, (+2/0) may not lie in the gap at all, given the error of the correction for the cell's size.", "The remaining notes are on the crystal's structure and ground state.", "The crystal's relaxation began in space group Pnma with 8 atoms in the primitive cell, and ended within 0.03 Å of the higher symmetry of space group Fm-3m.", "An estimate puts this formula's other structure higher. It rests on a stored DFT result in our DFT code's r²SCAN+rVV10."]}, "run_times": {"this_property": ["Our DFT code, r²SCAN DFPT permittivity and Born charges with their ground state (2 atoms, 9×9×9 k-mesh, further k-points of its own for the field's response): 14 s on 4 vCPUs (AMD EPYC).", "Our DFT code, RPA@r²SCAN dielectric matrix at one q-point with its ground state (2 atoms, 2×2×2 k-mesh, 519 empty bands, 150 eV screening cutoff): 4 s on 4 vCPUs (AMD EPYC).", "Our DFT code, DD-RSH-CAM single point (2 atoms, 6×6×6 k-mesh): 10 s on 16 vCPUs (AMD EPYC).", "Our DFT code, r²SCAN single point, 2 runs (2 atoms): 3 s (6×6×6 k-mesh) and 4 s (9×9×9 k-mesh) on 4 vCPUs (AMD EPYC).", "Our DFT code, r²SCAN single point with band energies, 3 runs (2 atoms, 7×7×7 k-mesh): from 3 s (bands at 73 k-points) to 4 s (bands at 4 k-points) on 4 vCPUs (AMD EPYC), summing to 10 s.", "Our DFT code, HSE06 single point (2 atoms, 6×6×6 k-mesh): 6 s on 16 vCPUs (AMD EPYC).", "Our DFT code, r²SCAN DFPT Γ-point phonons, permittivity and Born charges with their ground state (2 atoms, 9×9×9 k-mesh, further k-points of its own for the field's response): 20 s on 4 vCPUs (AMD EPYC).", "Our DFT code, r²SCAN DFPT Γ-point phonons with their ground state (2 atoms, 14×14×14 k-mesh): 7 s on 16 vCPUs (AMD EPYC).", "pydefect, finite-size charge corrections, 23 runs: 2 to 4 s each on 4 vCPUs (AMD EPYC), summing to 56 s.", "Our DFT code, DD-RSH-CAM single point of the perfect supercell for the step to the valence-band top (54 atoms, 1 k-point): 27 s on 16 vCPUs (Intel Xeon).", "Our DFT code, DD-RSH-CAM single point with band edges for the step to the valence-band top (2 atoms, 392 k-points): 7 s on 16 vCPUs (Intel Xeon).", "Its runs, timed or not, include those on the perfect crystal, and the semilocal search for the defect's structures."]}}